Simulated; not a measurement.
{"formula": "SbPO4", "space_group": "P2_1/m", "property": "Seebeck coefficient against doping and temperature", "of": {"carriers": "electrons"}, "method": {"name": "Boltzmann equation at a constant relaxation time, on HSE06's bands with spin–orbit coupling, as our own script fitted them to its levels and r²SCAN's", "program": "The DFT code and BoltzTraP2 26.3.1"}, "notes": ["BoltzTraP2 interpolated the bands from 425 k-points that symmetry leaves distinct, and misses further points near the edges by about 1 meV.", "Each mass is that of one parabolic band with as many electrons and the same conductivity or Seebeck coefficient.", "The values without an axis are for grains of all orientations side by side. In so low a symmetry the axes are the conductivity's principal ones, which are found anew at each doping and temperature.", "While one sign of carrier conducts, the coefficient depends on how the relaxation time changes with energy, and not on its length. The second set of values has scattering in proportion to the density of states, which in doped crystals missed measurements by more, nearly always falling short, and sometimes had the wrong sign.", "Doping only moves the Fermi level in the static crystal's bands, which is crude at 10²¹ per cm³. Phonon drag and polarons are left out, and whether the crystal can be so doped or so heated isn't calculated.", "The remaining notes are on the crystal's structure and ground state.", "The gap in r²SCAN+rVV10 is typically 20 to 30% too narrow, by our tests."], "caution": "Some of these results are doubtful; see the notes after them.", "values": {"net_doping_per_cm3": [1e+18, 1e+19, 1e+20, 1e+21], "seebeck_coefficient_microvolt_per_K": {"300 K": [-666, -468, -277, -120], "600 K": [-766, -568, -371, -183], "900 K": [-808, -610, -412, -216]}, "seebeck_coefficient_with_scattering_by_density_of_states_microvolt_per_K": {"300 K": [-596, -399, -209, -90], "600 K": [-712, -514, -320, -150], "900 K": [-769, -571, -374, -187]}, "seebeck_coefficient_by_axis_microvolt_per_K": {"best conducting": {"300 K": [-664, -466, -274, -112], "600 K": [-758, -559, -362, -175], "900 K": [-800, -602, -404, -209]}, "second": {"300 K": [-627, -430, -320, -137], "600 K": [-786, -588, -389, -190], "900 K": [-816, -617, -419, -219]}, "third": {"300 K": [-714, -516, -240, -125], "600 K": [-766, -568, -373, -201], "900 K": [-824, -626, -428, -236]}}, "conductivity_over_relaxation_time_1e18_per_ohm_m_s": {"300 K": [0.011, 0.11, 1.1, 10], "600 K": [0.011, 0.11, 1.1, 10], "900 K": [0.01, 0.1, 1.0, 10]}, "conductivity_over_relaxation_time_by_axis_1e18_per_ohm_m_s": {"best conducting": {"300 K": [0.021, 0.21, 2.0, 19], "600 K": [0.019, 0.19, 1.9, 18], "900 K": [0.018, 0.18, 1.8, 17]}, "second": {"300 K": [0.0064, 0.063, 0.65, 8.1], "600 K": [0.0078, 0.078, 0.79, 8.4], "900 K": [0.008, 0.08, 0.8, 8.2]}, "third": {"300 K": [0.0062, 0.062, 0.59, 4.2], "600 K": [0.0051, 0.051, 0.5, 4.9], "900 K": [0.0052, 0.052, 0.52, 5.2]}}, "fermi_level_above_the_conduction_band_bottom_eV": {"300 K": [-0.13, -0.08, -0.01, 0.08], "600 K": [-0.33, -0.21, -0.09, 0.06], "900 K": [-0.54, -0.36, -0.18, 0.02]}, "conductivity_mass_in_electron_masses": {"300 K": [2.5, 2.5, 2.6, 2.7], "600 K": [2.7, 2.7, 2.7, 2.7], "900 K": [2.7, 2.7, 2.8, 2.8]}, "seebeck_mass_in_electron_masses": {"300 K": [3.8, 3.8, 3.9, 4.5], "600 K": [4.1, 4.1, 4.1, 4.1], "900 K": [3.8, 3.8, 3.8, 3.7]}, "highest_power_factor_over_relaxation_time_1e10_W_per_m_K2_s": {"300 K": 15, "600 K": 35, "900 K": 47}, "doping_at_that_power_factor_per_cm3": {"300 K": 1e+21, "600 K": 1e+21, "900 K": 1e+21}, "seebeck_coefficient_at_that_power_factor_microvolt_per_K": {"300 K": -120, "600 K": -183, "900 K": -216}, "gap_of_these_bands_eV": 5.42}, "structure": {"cell": {"a": 4.728, "b": 6.761, "c": 5.069, "beta": 94.91}, "sites": [["Sb", "2e", 0.2044, 0.25, 0.1733], ["P", "2e", 0.7227, 0.25, 0.6083], ["O", "2e", 0.3948, 0.25, 0.5523], ["O", "2e", 0.8277, 0.25, 0.3251], ["O", "4f", 0.1758, 0.5698, 0.2301]], "relaxed_in": "r²SCAN+rVV10", "starting_structure": "a calculated one from the Materials Project"}, "ground_state": {"method": "r²SCAN+rVV10", "program": "dft", "energy_above_hull_meV_per_atom": 0, "magnetic_order": "none"}, "notes_on_the_results": {"notes": ["The bands are r²SCAN's, corrected by a fit to HSE06's own levels at 56 k-points. Near the edges the fit misses a point that is left out of it by about 3 meV, on average.", "The bands have a gap of 5.42 eV, against a gap of 4.61 eV in r²SCAN with spin–orbit coupling.", "Within 0.3 eV of their bottom, the conduction bands have minima at the zone-boundary point k = (0.5, 0, 0) (one valley), at the zone-boundary point k = (0, 0, 0.5) (one valley, 0.05 eV higher) and at the zone-boundary point k = (0.5, 0.5, 0) (one valley, 0.09 eV higher). Here k is in the reciprocal axes of the conventional cell. Valleys with a barrier of under 15 meV between them count as one.", "The highest power factor is sought among the dopings of 10¹⁷ to 10²¹ per cm³ that give the coefficient the carriers' own sign, and leave the Fermi level within 0.5 eV of the gap. At 300, 600 and 900 K it is still rising at one of those limits."], "on_the_method": {"known_error": "In our only tests with gaps over 1 eV in r²SCAN, on three oxides and TiCoSb, whose gaps reach 2.2 eV, it fell short of all 14 measured coefficients, typically by a third."}}, "run_times": {"this_property": ["r²SCAN single point, 2 runs (12 atoms): 7 s (60 k-points) and 16 s (240 k-points) on 4 vCPUs (AMD EPYC).", "r²SCAN single point with band energies (12 atoms, 60 k-points, bands at 128 k-points): 8 s on 16 vCPUs (AMD EPYC).", "r²SCAN single point with band energies (12 atoms, 60 k-points, bands at 29 k-points): 10 s on 4 vCPUs (AMD EPYC).", "r²SCAN+SOC single point with band energies, 7 runs (12 atoms, 60 k-points): from 7 s (bands at 6 k-points) to 30 s (bands at 150 k-points) on 16 vCPUs (AMD EPYC), summing to 2.0 min.", "Gaussian-process model of a hybrid's correction to the bands, 3 runs: 1 to 2 s each on 4 vCPUs (AMD EPYC), summing to 4 s.", "HSE06+SOC single point with band energies, 2 runs (12 atoms, 24 k-points, light settings): 75 s (bands at 20 k-points) and 98 s (bands at 25 k-points) on 16 vCPUs (AMD EPYC).", "BoltzTraP2, band interpolation and Boltzmann transport (12 atoms, 8 bands, 425 irreducible k-points): 6 s on 4 vCPUs (AMD EPYC).", "BoltzTraP2, band interpolation and search for valleys (12 atoms, 8 bands, 425 irreducible k-points): 4 s on 4 vCPUs (AMD EPYC).", "Together these used 84 vCPU-minutes."]}}